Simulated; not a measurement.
{"formula": "Si2ON2", "space_group": "Cmc2_1", "property": "point defect", "of": {"defect": "Nb on Si's site"}, "method": {"name": "r²SCAN supercell at one k-point, searched from several starting structures in PBEsol, relaxed in VASP, given its energies by single points in our DFT code, corrected for its size, and set against HSE06's band edges, with VASP's changes of energy in a larger supercell of 160 atoms", "program": "VASP 6.6.1 for the supercells' structures, with our DFT code for their energies, our DFT code for the band edges and the permittivity, and pydefect 0.10.1 for the correction", "known_error": "Twenty donors' levels were 0.15 eV from measured ones on average, but the seven deeper than 0.1 eV were 0.4 off and the worst 1.4; formation energies were 0.5 eV off for Schottky and Frenkel pairs, nearly all in halides, and a like calculation of neutral oxygen vacancies was 0.8 eV off; those tests had no larger supercell. All those tests but the oxygen vacancies' had VASP's energies for the supercells, and not our DFT code's. The cells weren't relaxed again in our DFT code, which would usually change the energies only slightly. A capture's relaxation and emission peak are more sensitive to that."}, "notes": ["Charges from +1 to −3 were calculated, in a supercell of 80 atoms whose images lie 10.5 Å apart. There, at one mean-value k-point, away from Γ, VASP relaxed 31 defect structures with PBEsol, and then, with r²SCAN, the best at each charge that the defect held. A relaxation stops, often at its first step in the second functional, once it is predicted to gain under 4 meV more in the first or 8 meV in the second, and that gain is counted. One that runs out of steps may have up to 50 meV left. The size correction (after Kumagai and Oba) uses a static permittivity of 5.3 to 6.4 by axis.", "The remaining notes are on the crystal's structure and ground state.", "The gap in r²SCAN is typically 20 to 30% too narrow, by our tests."], "caution": "Some of these results are doubtful; see the notes after them.", "values": {"host_band_gap_eV": 6.61, "stable_charges": [1, 0, -1, -2, -3], "transition_levels": [{"charges": "+1/0", "above_valence_band_eV": 3.31, "below_conduction_band_eV": 3.3}, {"charges": "0/-1", "above_valence_band_eV": 4.78, "below_conduction_band_eV": 1.83}, {"charges": "-1/-2", "above_valence_band_eV": 5.53, "below_conduction_band_eV": 1.07}, {"charges": "-2/-3", "above_valence_band_eV": 6.38, "below_conduction_band_eV": 0.23}], "formation_energy_with_fermi_level_at_valence_band_top_eV": {"+1": -0.42, "0": 2.89, "-1": 7.67, "-2": 13.2, "-3": 19.58}, "formation_energy_with_fermi_level_in_mid_gap_eV": 2.88, "growth_for_these_energies": {"favours_the_defect": "most", "chemical_potentials_from_elements_at_0_K_eV": {"Nb": -1.63, "Si": -1.71}, "in_equilibrium_with": ["N₂ gas at 1000 K and 1 bar", "solid SiO₂ from the Materials Project", "solid NbN from the Materials Project"]}, "unpaired_electrons": {"+1": 0, "0": 1, "-1": 2, "-2": 1, "-3": 0}, "capture_of_a_carrier": {"charge_before": 0, "captures": "hole", "zero_phonon_line_eV": 3.31, "relaxation_energy_eV": null, "mean_phonon_energy_meV": null, "huang_rhys_factor": null, "classical_barrier_to_nonradiative_capture_eV": null, "emission_peak_if_radiative_eV": null, "emission_width_at_300_K_eV": null}}, "structure": {"cell": {"a": 8.885, "b": 5.501, "c": 4.856}, "sites": [["Si", "8b", 0.1768, 0.1506, 0], ["O", "4a", 0, 0.2108, 0.0513], ["N", "8b", 0.2183, 0.1241, 0.6552]], "relaxed_in": "r²SCAN", "starting_structure": "a measured one from the Crystallography Open Database"}, "ground_state": {"method": "r²SCAN", "program": "our DFT code", "energy_above_hull_meV_per_atom": 0, "magnetic_order": "none"}, "notes_on_the_results": {"notes": ["Aligned by the mean electrostatic potential, HSE06's valence-band top lies 0.71 eV below r²SCAN's, and its conduction-band bottom 0.27 eV above r²SCAN's, whose gap is 5.63 eV with the supercell's settings. Unless it is said below, a deep level stays put while those edges move, so its depth changes by that edge's shift.", "The formation energies and levels are from single points in our DFT code with r²SCAN, at the same k-point, on the structures that VASP relaxed: the perfect cell's and the defect's at charges of +1, 0, −1, −2 and −3. The elements' energies are our DFT code's too, as the chemical potentials are. The structures, the spins, the orbitals that decide which states count, the changes in the larger supercell and the relaxation that follows a capture are VASP's. So are r²SCAN's own gap and band edges above, and the energy by which the perfect crystal traps a carrier, which therefore compares only roughly with the energies here.", "With r²SCAN, VASP also relaxed the states that are stable or nearly so in a larger supercell, of 160 atoms whose images lie 13.2 Å apart, and corrected them likewise. That changed their energies by −0.06 eV at +1, −0.08 eV at 0, −0.09 eV at −1, −0.09 eV at −2 and −0.32 eV at −3. The results include those changes, while the structures, the relaxation that follows a capture and any other state's energy are the first cell's. Counting from the valence-band top, the first cell alone gave (+1/0) at 3.33 eV; (0/−1) at 4.79 eV; (−1/−2) at 5.54 eV. A still larger cell might move (−2/−3) by up to as much again, either way.", "At a charge of +1, it has 1 O at 1.88 Å and 3 N at 1.93 Å, where Si had 1 O at 1.62 Å and 3 N at 1.72 Å. At a charge of 0, with one unpaired electron and 92% of the atoms' spin on one Nb, it has 1 O at 1.91 Å and 3 N at 2.00 Å, where Si had 1 O at 1.62 Å and 3 N at 1.72 Å. At a charge of −1, with two unpaired electrons and 93% of the atoms' spin on one Nb, it has 1 O at 1.95 Å and 3 N at 2.06 to 2.10 Å, where Si had 1 O at 1.62 Å and 3 N at 1.72 Å, and lies 0.3 Å off the site, and one O atom has moved 0.8 Å away from the defect's site. At a charge of −2, with one unpaired electron and 87% of the atoms' spin on one Nb, it has 1 O at 1.88 Å and 3 N at 2.04 to 2.30 Å, where Si had 1 O at 1.62 Å and 3 N at 1.72 Å, and lies 0.7 Å off the site, and one O atom has moved 1.5 Å away from the defect's site. At a charge of −3, it has 1 O at 1.82 Å and 2 N at 2.22 Å, where Si had 1 O at 1.62 Å and 3 N at 1.72 Å (of which 1 N is now 2.29 Å away), and lies 0.8 Å off the site, and one O atom has moved 2.0 Å off its site.", "At a charge of 0 the defect can capture a hole from the valence-band top, which frees 3.31 eV. The energy that the atoms then give to phonons is too sensitive to the small forces that were left on the initial structure, so it isn't given, and nor is what follows from it. Any error in HSE06's gap passes into these energies. Transitions within Nb's own d or f shells weren't calculated. The hole is taken from its band's edge, though by this method it first traps itself in this crystal, by 0.26 eV, which would lower the zero-phonon line by as much.", "Where Nb has a partly filled d or f shell, its levels are less sure, since r²SCAN misplaces such a shell. That near the conduction-band bottom, and at so high a charge, (−2/−3) may not lie in the gap at all, given the error of the correction for the cell's size.", "N₂ and O₂ are taken as no richer than at 1000 K and 1 bar, and all else is at 0 K. With the Fermi level less than 0.42 eV above the valence-band top, or less than 0.08 eV below the conduction-band bottom, its energy is below zero, so it would form until it had pushed the Fermi level back. The supercell's shape and volume were held, and the strain around this Nb reaches its images, so the formation energies may be too high or too low.", "The size correction reaches 2.8 eV in the first supercell, so the energy at a charge of −3 is less sure. The level (−2/−3) lies inside r²SCAN's own conduction band, and would leave the gap if it moved with that edge to HSE06's. By this method, the last electron at a charge of −3 is bound hardly more deeply, if at all, than one that traps itself in the perfect crystal, which gains perhaps 0.17 eV with its self-interaction avoided. So it may belong or pass to the host, and that charge may not be stable. Each charge's spin was chosen at a k-point that splits degenerate levels, and in PBEsol unless another came close there, so a higher one may be the true one. Only the nearest neighbours are listed, so longer bonds may be left out. HSE06 often makes so wide a gap too narrow, by a few tenths of an eV or, in the widest, by over 2 eV, so levels may lie further from one edge or both than is given, and one just inside the true gap may be missed. The edges' error also passes into the formation energies of charged states, and of those with a shallow or localised carrier.", "The functionals r²SCAN, HSE06 and DD-RSH-CAM agree that this defect can turn positive (a donor level) or negative (an acceptor level), and that it is stable at a charge of +1, 0, −1, −2 and −3. A level counts here however deep it is, and needn't dope the crystal. Of the levels that can be compared, (−1/−2) differs most: r²SCAN, HSE06 and DD-RSH-CAM put it 84%, 87% and 90% of the way up their gaps, and differ by 6% of the gap. These results aren't independent: each hybrid starts from r²SCAN's structures and spins and tries no other charge, and r²SCAN takes HSE06's band edges. The programs differ too, since r²SCAN's energies are our DFT code's and a hybrid's are VASP's, which can account for part of any disagreement. In r²SCAN, the two programs put this defect's levels up to 0.13 eV apart, or 1.9% of the gap."]}, "run_times": {"this_property": ["Our DFT code, r²SCAN single point, 7 runs: from 4 s (10 atoms, 72 k-points) to 93 s (80 atoms, 1 k-point, spin-polarised, charged cell) on 4 vCPUs, summing to 5.1 min.", "Our DFT code, HSE06 single point with band energies (10 atoms, 60 k-points, bands at 2 k-points): 28 s on 16 vCPUs (AMD EPYC).", "Our DFT code, r²SCAN single point with band energies (10 atoms, 180 k-points, bands at 4 k-points): 5 s on 4 vCPUs (AMD EPYC).", "Our DFT code, r²SCAN DFPT Γ-point phonons, permittivity and Born charges with their ground state (10 atoms, 72 k-points, further k-points of its own for the field's response): 14 s on 16 vCPUs (AMD EPYC).", "pydefect, finite-size charge corrections, 38 runs: 1 to 4 s each on 4 vCPUs, summing to 83 s.", "Its runs, timed or not, include those on the perfect crystal, and any on an element, but not those behind its hull of competing phases."]}}